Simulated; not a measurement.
{"formula": "Zr6WIr5", "space_group": "Immm", "property": "relaxed structure and formation energy", "method": {"name": "r²SCAN", "program": "our DFT code", "known_error": "On alloys and other crystals with few anions or none in our tests, it missed measured formation enthalpies by 0.05 eV per atom and volumes by 1.5% on average. Its competing phases and elements may have used any of our builds. Put on one zero, their energies agreed within 0.13 meV per atom in nine of ten, but about one magnetic run in fifty ended in another state."}, "notes": ["A learned potential took the relaxation's first steps, and DFT finished it. No distortion of lower symmetry was looked for, except any that an order of spins or orbitals brings, so the crystal may be unstable against one.", "The values with spin–orbit coupling rest on a further run, with no atom moved. All the others leave it out. In our tests on six compounds, our DFT code and VASP differed by 0.01 eV per atom on average in the coupling's effect on the formation energy.", "The hull is built from a list of measured and predicted phases of these elements, in the same method. Most of those were relaxed by a learned potential and then loosely by DFT, which in a few left the potential's cell as it was.", "In our tests the cohesive energies of 22 transition metals missed by 0.4 eV per atom on average, and a compound carries its elements' errors in proportion.", "The states at the Fermi level are averaged over about 0.1 eV.", "A label such as Zr1 counts that element's sites, in the structure's order.", "The formation energy is relative to ω-Zr (lower in r²SCAN than its usual form), bcc W and fcc Ir.", "Our list of phases has no other structure of this formula, so none was compared."], "structure": {"cell": {"a": 4.637, "b": 6.643, "c": 13.962}, "sites": [["Zr", "4g", 0, 0.2517, 0], ["Zr", "8l", 0, 0.2489, 0.334], ["W", "2b", 0, 0.5, 0.5], ["Ir", "2c", 0.5, 0.5, 0], ["Ir", "4i", 0, 0, 0.162], ["Ir", "4j", 0.5, 0, 0.325]], "relaxed_in": "r²SCAN", "before_relaxation": {"source": "a calculated one from the Alexandria database", "space_group": "Immm", "cell": {"a": 4.671, "b": 6.662, "c": 14.029}, "sites": [["Zr", "4g", 0, 0.2517, 0], ["Zr", "8l", 0, 0.2488, 0.334], ["W", "2b", 0, 0.5, 0.5], ["Ir", "2c", 0.5, 0.5, 0], ["Ir", "4i", 0, 0, 0.163], ["Ir", "4j", 0.5, 0, 0.3261]]}}, "values": {"formation_energy_eV_per_atom": -0.742, "energy_above_hull_meV_per_atom": 101, "cohesive_energy_eV_per_atom": 7.22, "band_gap_eV": 0.0, "states_at_fermi_level_per_eV_per_atom": 0.85, "unenhanced_sommerfeld_coefficient_mJ_per_K2_per_mol_of_atoms": 2.01, "density_g_per_cm3": 13.07, "volume_Å3_per_atom": 17.92, "magnetic_order": "none", "formation_energy_with_spin_orbit_eV_per_atom": -0.729, "band_gap_with_spin_orbit_eV": 0.0, "states_at_fermi_level_with_spin_orbit_per_eV_per_atom": 0.82, "dimensions_of_bonding": 3, "is_polar": false, "nearest_neighbours_Å": {"Zr–Ir": 2.78, "Zr–W": 2.86}, "neighbours": {"Zr1": "6 Ir (2 at 2.81, 2 at 2.85 and 2 at 2.95 Å), 2 W at 2.86 Å and 6 Zr (4 at 3.28, 1 at 3.30 and 1 at 3.34 Å)", "Zr2": "7 Ir at 2.78 to 2.91 Å, 1 W at 2.86 Å and 6 Zr at 3.28 to 3.34 Å", "W": "8 Zr at 2.86 Å and 6 Ir (4 at 3.24 and 2 at 3.32 Å)", "Ir1": "8 Zr at 2.85 Å, 2 W at 3.32 Å and 4 Ir at 3.37 Å", "Ir2": "8 Zr (2 at 2.81, 4 at 2.86 and 2 at 2.91 Å), 2 W at 3.24 Å and 4 Ir (2 at 3.25 and 2 at 3.33 Å)", "Ir3": "8 Zr (2 at 2.78, 4 at 2.85 and 2 at 2.95 Å) and 6 Ir (2 at 3.25, 2 at 3.33 and 2 at 3.37 Å)"}, "lowest_mixture_of_other_formulas": [{"formula": "ZrIr", "space_group": "Cmcm", "share_of_atoms": 0.708, "formation_energy_eV_per_atom": -0.972, "structure_is_from": "the Materials Project"}, {"formula": "Zr5Ir3", "space_group": "P6_122", "share_of_atoms": 0.167, "formation_energy_eV_per_atom": -0.825, "structure_is_from": "the Materials Project"}, {"formula": "ZrW2", "space_group": "Fd-3m", "share_of_atoms": 0.125, "formation_energy_eV_per_atom": -0.135, "structure_is_from": "the Materials Project"}], "energy_above_that_mixture_meV_per_atom": 101}, "notes_on_the_results": {"notes": ["No lower state came from starting with parallel or opposed spins."]}, "run_times": {"relaxation_and_ground_state": ["The learned potential PET-MAD, first guess at the structure, which DFT may not use (12 atoms): 15 s on 4 vCPUs (AMD EPYC).", "Our DFT code, r²SCAN single point, 16 runs (12 atoms): from 10 s (144 k-points, light settings) to 64 s (144 k-points, spin-polarised, light settings) on 4 vCPUs, summing to 9.0 min.", "Our DFT code, r²SCAN single point, 5 runs: from 7 s (12 atoms, 432 k-points) to 44 s (24 atoms, 120 k-points, spin-polarised, light settings) on 16 vCPUs (AMD EPYC), summing to 98 s.", "Our DFT code, r²SCAN relaxation (12 atoms, 200 k-points, 7 steps): 15 s on 16 vCPUs (AMD EPYC).", "Our DFT code, r²SCAN single point with band energies (12 atoms, 192 k-points, bands at 175 k-points): 12 s on 16 vCPUs (AMD EPYC).", "Our DFT code, r²SCAN single point with density of states (12 atoms, 135 k-points, 1,080-point k-mesh for the density of states): 9 s on 16 vCPUs (AMD EPYC).", "Our DFT code, r²SCAN+SOC single point with density of states (12 atoms, 135 k-points, 1,080-point k-mesh for the density of states): 30 s on 16 vCPUs (AMD EPYC).", "Together these used 81 vCPU-minutes."]}}